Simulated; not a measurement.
{"subject": "Diffusion of one Hf adatom at an A step (with a square microfacet) of Rh(111)", "series": ["Adatoms at an A step (with a square microfacet) of Rh(111), in which the adatom changes", "Hf adatoms at an A step (with a square microfacet) of metals' close-packed faces, in which the substrate's metal changes"], "substrate": "The cell has Rh₈₀ and one adatom, in 10.69 × 11.02 Å at 90°, and is 24.1 Å high. It was cut from the fcc crystal (a = 3.780 Å in PBEsol), with close-packed rows along x, and its lowest 40 atoms are held. The slab is the vicinal (3 2 2) face, whose straight steps have no kinks and lie only four or five rows apart. The clean slab was relaxed in each semilocal method, also from one random shake, which found nothing lower by over 0.02 eV. No other reconstruction was tried, whatever the real face does.", "method": {"PBEsol": "Plane-wave PAW in the DFT code, with a cutoff of 420 eV (the middle of a smooth one), 3 × 3 k-points centred on Γ, Gaussian smearing of 0.15 eV extrapolated to zero, and a dipole correction. Sites and saddles were run without spin, unless a test of each found a lower magnetic state. Each site and saddle is converged to 0.03 eV/Å on DFT's own forces, and each saddle's DFT curvature along its path is negative or nearly zero, unless a doubt says otherwise. Forces had an SCF tolerance of 1e-6 eV an atom, which is looser than the default. Each energy had the default, and the program's search for lower electronic states. In a magnetic slab that search keeps the order of the slab's moments.", "r²SCAN+rVV10": "Converged in the same way at its own lattice constant (+0.2%), with a cutoff of 450 eV. Its points began at PBEsol's, and it had no search of its own for other sites or paths.", "RPBE": "Converged in the same way at its own lattice constant (+1.9%), with a cutoff of 420 eV. Its points began at PBEsol's, and it had no search of its own for other sites or paths.", "search": "The learned potential PET-MAD-S v1.6.0, corrected to this case's 29 PBEsol points, proposed the structures. From 18 unlike places it found 7 sites and traced 8 paths between sites, and 5 exchanges with one surface atom, of which DFT followed the lowest if it came within about 0.6 eV of the hops. Every energy here is DFT's, but which sites a saddle joins, and the stability of each point in other directions, rest on that corrected potential.", "left_out": "The energies have no zero-point or thermal part, and no spin–orbit coupling. The cell is neutral, and the surface has no defects but those named."}, "known_errors": ["Against 5 measured barriers along steps, r²SCAN+rVV10's median error is 35% (0.27 eV), and against 10 measured Ehrlich–Schwoebel barriers it is 0.15 eV (120% of their mean size), with 0.68 eV the worst. PBEsol's are 39% and 136%, and RPBE's 30% and 98%. Always guessing the median measured value would err by 18% and 0.05 eV (44%), so both miss our marks. It was noticed afterwards that one measured descent probably counts from a trap at the step's brink. Counted so, r²SCAN+rVV10's median error falls to 0.10 eV (85%), which still misses. Real steps have kinks, at which descent can be easier. On flat faces, mostly of metals, r²SCAN+rVV10's barriers have a median error of 26% against 87 measurements, which misses our mark of 20%.", "Against 26 measured adsorption energies of metal atoms, nearly all on metals, r²SCAN+rVV10's median error is 26% (0.53 eV; always guessing the measured median gives 15%), and it binds too strongly in 21. That misses our mark of 10%.", "A harder search from other starts, begun on another potential, was made for 7 random cases of this sort (1 slower one had not ended, and may do worse). It changed none of 27 barriers by over 0.03 eV, and 1 more had a value in only one of the searches. Rearranged structures are only met by chance, and it met one over 0.1 eV below the usual search's lowest in none of those cases.", "In 4 random cases at steps, one more layer with a finer k-mesh and more vacuum changed barriers by a mean of 0.02 eV (4% of their mean size) and at most 0.05 eV, and adsorption energies by a mean of 0.01 eV (1% or less of their mean size) and at most 0.01 eV. It changed one case's Ehrlich–Schwoebel barriers by more, from +0.09 to -0.06 eV by a hop, and from -0.07 to -0.16 by exchange. Wider terraces weren't tried. "], "meanings": "An adsorption energy is from the clean slab and the free atom, and is negative where the atom binds. The terrace's hop runs along the step, between the first and second rows behind the edge's own. A barrier for descending counts from the lowest site at the brink, or from the terrace's if the brink has none. An Ehrlich–Schwoebel barrier is the descent's saddle less that of the terrace's hop. In an exchange the adatom takes the place of an atom of the edge, and pushes it out to the step's foot. Exchange on the terrace and along the foot isn't covered, though on some (100) faces it is the terrace's easier move.", "doubts": ["Some of these results are doubtful; see the notes after them."], "energies_eV": {"barrier for hopping on the terrace": {"PBEsol": 0.319, "r²SCAN+rVV10": 0.309, "RPBE": 0.293}, "barrier for hopping along the step's foot": {"PBEsol": 0.451, "r²SCAN+rVV10": 0.446, "RPBE": 0.434}, "barrier for descending by a hop": {"PBEsol": 0.998, "r²SCAN+rVV10": 0.978, "RPBE": 0.906}, "Ehrlich–Schwoebel barrier, by a hop": {"PBEsol": 0.985, "r²SCAN+rVV10": 1.023, "RPBE": 0.895}, "barrier for descending by exchange": {"PBEsol": 0.412, "r²SCAN+rVV10": 0.339, "RPBE": 0.32}, "Ehrlich–Schwoebel barrier, by exchange": {"PBEsol": 0.399, "r²SCAN+rVV10": 0.384, "RPBE": 0.309}, "energy at the step's foot, from the terrace": {"PBEsol": -1.157, "r²SCAN+rVV10": -1.181, "RPBE": -1.005}, "adsorption energy at the step's foot": {"PBEsol": -9.415, "r²SCAN+rVV10": -9.102, "RPBE": -7.946}}, "agreement_between_methods": ["The barrier for hopping along the step's foot spans 0.017 eV among these 3 methods, or 4% of their mean size.", "The adsorption energy at the step's foot spans 1.469 eV among these 3 methods, or 17% of their mean size.", "Of descent by a hop and descent by exchange, descent by exchange is lower in PBEsol, r²SCAN+rVV10 and RPBE.", "They agree on the sign of each energy that more than one of them gives."], "rates_per_second": {"about": "At 25, 100, 250 and 400 °C, for crossing one copy of that saddle from the site that its barrier counts from, by transition-state theory with no tunnelling or recrossing. Every method takes PBEsol's prefactors, which treat the adatom alone, on a held slab, as a quantum harmonic oscillator. The prefactors haven't been checked against measurements, and an error of 0.1 eV in a barrier changes a rate 49-fold at 25 °C and 5.6-fold at 400 °C.", "hopping on the terrace": {"prefactor": "1.8e12, 1.8e12, 1.8e12, 1.8e12 (from vibrations of 2.3, 2.3 and 5.3 THz at the site, and 2.9 and 5.3 THz across the saddle)", "PBEsol": "7.4e6, 9.0e7, 1.5e9, 7.5e9", "r²SCAN+rVV10": "1.1e7, 1.2e8, 1.9e9, 8.9e9", "RPBE": "2.0e7, 2.0e8, 2.8e9, 1.2e10", "fastest_over_slowest": "2.8, 2.2, 1.8, 1.6"}, "hopping along the step's foot": {"prefactor": "2.1e12, 2.1e12, 2.1e12, 2.1e12 (from vibrations of 2.2, 2.5 and 4.5 THz at the site, and 2.4 and 4.9 THz across the saddle)", "PBEsol": "5.1e4, 1.7e6, 9.6e7, 9.0e8", "r²SCAN+rVV10": "6.2e4, 2.0e6, 1.1e8, 9.8e8", "RPBE": "9.9e4, 2.9e6, 1.4e8, 1.2e9", "fastest_over_slowest": "1.9, 1.7, 1.5, 1.3"}, "descending by a hop": {"prefactor": "1.7e12, 1.7e12, 1.7e12, 1.7e12 (from vibrations of 2.1, 2.4 and 5.2 THz at the site, and 3.0 and 5.1 THz across the saddle)", "PBEsol": "2.3e-5, 5.7e-2, 4.2e2, 5.8e4", "r²SCAN+rVV10": "5.1e-5, 1.1e-1, 6.5e2, 8.2e4", "RPBE": "8.4e-4, 1.0e0, 3.2e3, 2.8e5", "fastest_over_slowest": "36, 17, 7.7, 4.9"}, "descending by exchange": {"prefactor": "1.8e12, 1.8e12, 1.8e12, 1.8e12 (assumed to be that for hopping on the terrace, so these rates may be tenfold off or more)", "PBEsol": "2.0e5, 5.0e6, 2.0e8, 1.5e9", "r²SCAN+rVV10": "3.4e6, 4.8e7, 9.9e8, 5.3e9", "RPBE": "7.1e6, 8.7e7, 1.5e9, 7.4e9", "fastest_over_slowest": "36, 17, 7.7, 4.9"}}, "sites_and_saddles_in_PBEsol": {"terrace site": {"nearest_neighbours_A": "1 Rh at 2.41, 2 Rh at 2.42", "distance_beyond_the_edge's_row_A": -3.0, "height_over_the_edge's_row_A": 1.89, "most_displaced_atom_of_the_slab": "Rh, by 0.12 Å", "adatom's_Bader_charge_e": 1.23, "adatom's_Hirshfeld_moment_muB": 0.0, "change_in_the_work_function_eV": -0.89, "atoms_around_the_adatom_A": "Hf 0.00 0.00 0.00; Rh 0.00 1.25 -2.06; Rh 1.41 -1.15 -1.59; Rh -1.41 -1.15 -1.59; Rh 0.00 -3.34 -1.24; Rh 2.68 1.15 -2.08; Rh -2.68 1.15 -2.08; Rh 0.00 -0.78 -3.91"}, "saddle on the terrace": {"energy_over_the_terrace_site_eV": 0.319, "nearest_neighbours_A": "1 Rh at 2.34, 1 Rh at 2.35, 1 Rh at 2.75", "distance_beyond_the_edge's_row_A": -3.44, "height_over_the_edge's_row_A": 1.9, "most_displaced_atom_of_the_slab": "Rh, by 0.15 Å", "adatom's_Bader_charge_e": 1.23, "adatom's_Hirshfeld_moment_muB": 0.0, "change_in_the_work_function_eV": -0.87, "adatom's_rough_share_of_the_motion_along_the_path": 0.94, "atoms_around_the_adatom_A": "Hf 0.00 0.00 0.00; Rh 0.60 -1.66 -1.54; Rh -0.86 0.82 -2.02; Rh 1.85 0.72 -1.89; Rh -2.13 -1.53 -1.50; Rh 3.23 -1.55 -1.57; Rh 0.53 3.02 -2.47; Rh -0.81 -3.80 -1.17; Rh -3.50 0.72 -2.02; Rh -0.81 -1.22 -3.84"}, "site at the brink": {"energy_over_the_terrace_site_eV": 0.306, "nearest_neighbours_A": "1 Rh at 2.39, 2 Rh at 2.42", "distance_beyond_the_edge's_row_A": -0.71, "height_over_the_edge's_row_A": 1.84, "most_displaced_atom_of_the_slab": "Rh, by 0.14 Å", "adatom's_Bader_charge_e": 1.16, "adatom's_Hirshfeld_moment_muB": 0.0, "change_in_the_work_function_eV": -0.88, "atoms_around_the_adatom_A": "Hf 0.00 0.00 0.00; Rh 0.00 1.25 -2.04; Rh 1.42 -1.15 -1.58; Rh -1.42 -1.15 -1.58; Rh 2.67 1.15 -2.04; Rh -2.67 1.15 -2.04; Rh 0.00 -0.84 -3.85"}, "saddle of the descent by a hop": {"energy_over_the_terrace_site_eV": 1.304, "nearest_neighbours_A": "2 Rh at 2.30", "distance_beyond_the_edge's_row_A": 0.89, "height_over_the_edge's_row_A": 1.64, "most_displaced_atom_of_the_slab": "Rh, by 0.12 Å", "adatom's_Bader_charge_e": 1.06, "adatom's_Hirshfeld_moment_muB": 0.0, "change_in_the_work_function_eV": -0.9, "adatom's_rough_share_of_the_motion_along_the_path": 0.97, "atoms_around_the_adatom_A": "Hf 0.00 0.00 0.00; Rh 1.43 0.52 -1.72; Rh -1.43 0.52 -1.72; Rh 0.00 2.74 -2.14; Rh 1.34 -1.49 -3.44; Rh -1.34 -1.49 -3.44; Rh 0.00 0.76 -3.99"}, "saddle of the descent by exchange": {"energy_over_the_terrace_site_eV": 0.718, "nearest_neighbours_A": "1 Rh at 2.33, 1 Rh at 2.42, 1 Rh at 2.58, 1 Rh at 2.78", "distance_beyond_the_edge's_row_A": -0.75, "height_over_the_edge's_row_A": 1.44, "most_displaced_atom_of_the_slab": "Rh, by 1.08 Å, with its neighbours 1 Hf at 2.33, 1 Rh at 2.43 Å", "adatom's_Bader_charge_e": 1.26, "adatom's_Hirshfeld_moment_muB": 0.0, "change_in_the_work_function_eV": -0.72, "adatom's_rough_share_of_the_motion_along_the_path": 0.31, "atoms_around_the_adatom_A": "Hf 0.00 0.00 0.00; Rh -0.71 -1.97 -1.02; Rh 1.12 1.31 -1.70; Rh -1.60 1.23 -1.61; Rh 2.30 -1.04 -1.19; Rh -3.03 -0.98 -1.19; Rh 1.07 -0.78 -3.43; Rh -1.57 -0.79 -3.38; Rh -0.26 3.47 -2.11"}, "site at the step's foot": {"energy_over_the_terrace_site_eV": -1.157, "nearest_neighbours_A": "2 Rh at 2.51, 2 Rh at 2.64, 1 Rh at 2.65", "distance_beyond_the_edge's_row_A": 2.29, "height_over_the_edge's_row_A": 0.01, "most_displaced_atom_of_the_slab": "Rh, by 0.09 Å", "adatom's_Bader_charge_e": 1.4, "adatom's_Hirshfeld_moment_muB": 0.0, "change_in_the_work_function_eV": -0.48, "atoms_around_the_adatom_A": "Hf 0.00 0.00 0.00; Rh -1.37 0.22 -2.09; Rh 1.37 0.22 -2.09; Rh 1.35 2.24 -0.42; Rh -1.35 2.24 -0.42; Rh 0.00 -2.05 -1.68; Rh 0.00 2.48 -2.64; Rh -2.68 -2.04 -1.74; Rh 2.68 -2.04 -1.74"}, "saddle along the step's foot": {"energy_over_the_terrace_site_eV": -0.706, "nearest_neighbours_A": "1 Rh at 2.37, 1 Rh at 2.51, 1 Rh at 2.72, 1 Rh at 2.75", "distance_beyond_the_edge's_row_A": 2.77, "height_over_the_edge's_row_A": -0.15, "most_displaced_atom_of_the_slab": "Rh, by 0.17 Å", "adatom's_Bader_charge_e": 1.37, "adatom's_Hirshfeld_moment_muB": 0.0, "change_in_the_work_function_eV": -0.48, "adatom's_rough_share_of_the_motion_along_the_path": 0.96, "atoms_around_the_adatom_A": "Hf 0.00 0.00 0.00; Rh 0.33 0.79 -2.21; Rh -1.08 -1.57 -1.63; Rh 0.32 2.67 -0.38; Rh 1.65 -1.52 -1.59; Rh -2.35 0.70 -2.00; Rh -2.33 2.71 -0.38; Rh 3.00 0.71 -2.04; Rh 0.31 -3.83 -1.23; Rh 2.99 2.72 -0.39; Rh -1.03 2.99 -2.60; Rh 0.32 -1.22 -3.96"}}, "clean_surface": {"work_function_eV": {"PBEsol": 5.1, "r²SCAN+rVV10": 5.03, "RPBE": 4.79}, "largest_Hirshfeld_moment_of_an_atom_muB": {"PBEsol": 0.0, "r²SCAN+rVV10": 0.74, "RPBE": 0.0}}, "free_atom": {"moment_muB": {"PBEsol": 2.0, "r²SCAN+rVV10": 2.0, "RPBE": 2.0}}, "notes_on_the_results": {"doubts": ["The clean slab is magnetic in r²SCAN+rVV10 (up to 0.74 μB on an atom), but not in PBEsol and RPBE. That magnetism may be an error of the functional, which its values then carry."]}, "run_times": ["r²SCAN+rVV10 relaxation of a bulk metal in the DFT code (1 atoms): 9 s on 8 vCPUs (AMD EPYC).", "r²SCAN+rVV10 relaxation of a clean slab (80 atoms): 2,381 s on 16 vCPUs (AMD EPYC).", "PBEsol relaxation of a bulk metal in the DFT code (1 atoms): 8 s on 8 vCPUs (AMD EPYC).", "PBEsol relaxation of a clean slab, 2 runs (80 atoms): 177 to 420 s each on 16 vCPUs (AMD EPYC).", "search for sites and paths on the learned potential PET-MAD-S v1.6.0 (81 atoms): 462 s on 8 vCPUs (Intel Xeon).", "PBEsol single points that steer the search in the DFT code, 7 runs (81 atoms): 9 to 20 s each on one H100.", "search for sites and paths on the learned potential PET-MAD-S v1.6.0, corrected to the DFT points so far, 3 runs (81 atoms): 344 to 391 s each on 8 vCPUs (AMD EPYC, Intel Xeon).", "PBEsol points that settle a minimum, and its search for lower states, in the DFT code, 3 runs (81 atoms): 36 to 45 s each on one H100.", "PBEsol points that settle a saddle, and its search for lower states, in the DFT code, 4 runs (81 atoms): 31 to 48 s each on one H100.", "PBEsol single point of a clean slab, with the search for lower states, in the DFT code (80 atoms): 501 s on 16 vCPUs (AMD EPYC).", "PBEsol states of a free atom in the DFT code (1 atoms): 22 s on 8 vCPUs (AMD EPYC).", "PBEsol single points for the adatom's vibrations in the DFT code, 6 runs (81 atoms): 21 to 32 s each on one H100.", "r²SCAN+rVV10 single point of a clean slab, with the search for lower states, in the DFT code (80 atoms): 631 s on 16 vCPUs (AMD EPYC).", "r²SCAN+rVV10 states of a free atom in the DFT code (1 atoms): 61 s on 8 vCPUs (AMD EPYC).", "r²SCAN+rVV10 points that settle a minimum, and its search for lower states, in the DFT code, 3 runs (81 atoms): 55 to 95 s each on one H100.", "r²SCAN+rVV10 points that settle a saddle, and its search for lower states, in the DFT code, 4 runs (81 atoms): 57 to 90 s each on one H100.", "RPBE relaxation of a bulk metal in the DFT code (1 atoms): 8 s on 8 vCPUs (AMD EPYC).", "RPBE relaxation of a clean slab, 2 runs (80 atoms): 194 to 525 s each on 16 vCPUs (AMD EPYC).", "RPBE single point of a clean slab, with the search for lower states, in the DFT code (80 atoms): 476 s on 16 vCPUs (AMD EPYC).", "RPBE states of a free atom in the DFT code (1 atoms): 27 s on 8 vCPUs (AMD EPYC).", "RPBE points that settle a minimum, and its search for lower states, in the DFT code, 3 runs (81 atoms): 39 to 44 s each on one H100.", "RPBE points that settle a saddle, and its search for lower states, in the DFT code, 4 runs (81 atoms): 36 to 74 s each on one H100."]}